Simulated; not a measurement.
{"material": "LaRh₂ on InGaP₂(001)", "family": "metallic compounds on III–V and II–VI semiconductors", "design": {"semiconductor": "InGaP2", "face": "(001)", "contact": "LaRh2"}, "name": "LaRh₂ on InGaP₂(001)", "semiconductor": "InGaP2", "semiconductor_face": "(001)", "contact": "LaRh2", "contact_structure": "relaxed from COD 1539384", "contact_space_group": "Fd-3m", "spin": "none, so any magnetic order is left out", "terminating_element": null, "segregated_element": null, "method": "Periodic cells of alternating semiconductor and contact, each with two interfaces and its own orientation of the contact, which takes the strain. The learned potential PET-MAD chose each cell's endings and arrangement. Our DFT code then relaxed all but the semiconductor's middle in r²SCAN (PAW, 480 eV). A barrier joins r²SCAN's Fermi level to the bulk's HSE06 band edges through the electrostatic potential in that middle, with spin–orbit coupling in the valence edge. It and the interface energy are means of the cell's two interfaces. The interface energy is against the bulk semiconductor and the strained contact, whose strain energy is the learned potential's, at the chemical potentials given, which are in the middle of any range that is left free, and against the pure element for any added atoms. That with no reservoir has each cell at the potentials that favour it least, of those that the two crystals allow with the difference between the two mixed elements held as given. A relaxation has settled once its forces are under 0.12 eV/Å and the next step promises under 0.03 eV, or once they are under 0.35 eV/Å and two steps have gained under 0.03 eV.", "check_against_measurements": {"summary": "This method failed its comparison with measurements on such contacts. Against 47 published barriers of cleanly laid contacts on III–V crystals, nearly all pure metals and two on an antimony-covered face, it was 0.30 eV off (root mean square), and 0.19 eV too low on average. The difference between two contacts on one crystal was 0.22 eV off, which is worse than the 0.17 eV of predicting none, though the difference between two semiconductors under one metal did beat that. These compounds, the ordered alloys and interface energies are unchecked. So these values are this method's, and aren't known to be a real contact's.", "properties": {}}, "notes": ["every interface is clean and at 0 K; the search lets the outer 3 to 4 Å of each crystal mix, which for a reactive metal can take up most or all of the contact, as that may be only 11 Å thick", "the search is short and can miss the lowest arrangement, and the barriers have no image lowering or band bending", "the k-mesh is shifted to leave out the zone's centre, so states at a band's very edge aren't sampled; a negative barrier means that the Fermi level lies in the band, and its size is rough", "VASP supplied the band edges' small steps from the k-mesh to the true extrema, and the spin–orbit shift", "the two mixed elements' chemical potentials differ as the energies of formation of InP and GaP do, or as nearly as the contact allows", "InGaP₂ is an ordered crystal, which stands for the alloy with equal parts"], "caution": "Some of these results are doubtful; see the notes after them.", "electron_barrier_eV": 0.72, "hole_barrier_eV": 1.01, "hse06_band_gap_eV": 1.73, "interface_energy_J_per_m2": -0.5, "interface_energy_with_no_reservoir_J_per_m2": 0.03, "values_are": "means over the cells", "cells_without_a_result": 0, "barrier_standard_error_eV": 0.1, "barrier_standard_error_is": "from the difference between a cell's two interfaces", "chemical_potentials_against_the_elements_eV": {"In": -0.35, "Ga": -0.64, "P": -0.35, "La": -1.1, "Rh": -0.55}, "cells": [{"contact_face": "(100)", "contact_strains_percent": [4.6, 4.6], "area_angstrom2": 64.1, "formula": "Ga16In16La18P37Rh33", "electron_barrier_eV": 0.69, "hole_barrier_eV": 1.04, "interface_energy_J_per_m2": -0.42, "rough_electron_barriers_at_the_semiconductors_upper_and_lower_faces_from_the_field_in_its_middle_eV": [0.39, 0.98], "k_mesh": [4, 4, 1], "largest_force_eV_per_angstrom": 0.11, "relaxation_settled": true, "thickest_mixed_layer_angstrom": 2.4, "contact_atoms": 51, "contact_atoms_over_3.6_angstrom_from_the_semiconductors": 28, "structure_from_the_learned_potential": {"lattice_angstrom": [[8.004, 0.0, 0.0], [0.0, 8.004, 0.0], [-0.967, 3.924, 39.49]], "species": ["La", "La", "Rh", "Rh", "Rh", "Rh", "La", "La", "P", "P", "Rh", "P", "P", "Rh", "P", "La", "In", "In", "In", "In", "P", "P", "P", "P", "Ga", "Ga", "Ga", "Ga", "P", "P", "P", "P", "In", "In", "In", "In", "P", "P", "P", "P", "Ga", "Ga", "Ga", "Ga", "P", "P", "P", "P", "In", "In", "In", "In", "P", "P", "P", "P", "Ga", "Ga", "Ga", "Ga", "P", "P", "P", "P", "In", "In", "In", "In", "P", "P", "P", "P", "Ga", "Ga", "Ga", "Ga", "La", "Rh", "P", "P", "Rh", "Rh", "P", "P", "La", "La", "Rh", "Rh", "Rh", "Rh", "La", "La", "Rh", "Rh", "Rh", "Rh", "La", "La", "Rh", "Rh", "Rh", "Rh", "La", "La", "Rh", "Rh", "Rh", "Rh", "La", "La", "Rh", "Rh", "Rh", "Rh", "La", "La", "Rh", "Rh", "Rh", "Rh"], "cartesian_positions_angstrom": [[1.269, 1.768, -15.694], [4.855, 6.265, -15.489], [3.973, 1.037, -14.536], [2.032, 7.026, -14.426], [0.023, 5.113, -14.215], [5.972, 3.03, -14.006], [3.018, 4.006, -13.338], [6.973, 8.092, -13.206], [0.233, 2.907, -13.377], [5.94, 5.231, -13.058], [1.697, 1.262, -12.482], [3.89, 0.689, -12.319], [1.79, 6.9, -12.204], [4.231, 6.477, -12.028], [5.187, 2.398, -11.894], [7.532, 4.042, -10.952], [2.18, 2.287, -10.057], [2.45, 5.396, -10.013], [5.804, 6.664, -9.801], [5.979, 1.394, -9.597], [0.097, 5.982, -8.576], [0.11, 2.103, -8.416], [3.942, 1.986, -8.256], [4.027, 5.99, -8.149], [0.019, -0.008, -7.153], [0.038, 4.076, -7.076], [3.922, 8.015, -6.923], [4.059, 3.974, -6.938], [6.022, 0.0, -5.759], [6.077, 3.999, -5.706], [1.918, 8.0, -5.696], [2.012, 4.007, -5.712], [6.003, 6.003, -4.164], [6.003, 2.001, -4.164], [2.001, 6.003, -4.164], [2.001, 2.001, -4.164], [8.004, 6.003, -2.616], [0.0, 2.001, -2.616], [4.002, 6.003, -2.616], [4.002, 2.001, -2.616], [0.0, 0.0, -1.308], [0.0, 4.002, -1.308], [4.002, 8.004, -1.308], [4.002, 4.002, -1.308], [6.003, 0.0, 0.0], [6.003, 4.002, 0.0], [2.001, 8.004, 0.0], [2.001, 4.002, 0.0], [6.003, 6.003, 1.549], [6.003, 2.001, 1.549], [2.001, 6.003, 1.549], [2.001, 2.001, 1.549], [8.004, 6.003, 3.098], [0.0, 2.001, 3.098], [4.002, 6.003, 3.098], [4.002, 2.001, 3.098], [0.0, 0.0, 4.406], [0.0, 4.002, 4.406], [4.002, 8.004, 4.406], [4.002, 4.002, 4.406], [6.029, 0.052, 5.734], [6.027, 4.029, 5.698], [1.98, 7.865, 5.716], [1.963, 3.982, 5.757], [2.051, 1.885, 7.168], [5.91, 6.031, 7.226], [6.279, 2.077, 7.268], [1.732, 5.912, 7.404], [4.131, 2.223, 8.539], [3.905, 6.204, 8.847], [0.225, 1.76, 8.977], [7.533, 5.867, 9.211], [4.461, 0.369, 9.899], [3.931, 4.071, 9.998], [6.908, 0.085, 10.16], [0.996, 3.598, 10.276], [1.704, 6.86, 10.761], [7.177, 4.887, 11.386], [5.505, 3.306, 11.886], [3.121, 1.199, 11.908], [2.811, 3.507, 12.077], [5.472, 0.88, 12.151], [7.149, 7.099, 12.552], [1.087, 4.942, 12.846], [0.176, 1.997, 13.116], [4.315, 5.978, 13.266], [1.112, 7.006, 13.987], [5.123, 3.015, 14.101], [3.144, 0.96, 14.131], [7.109, 4.923, 14.139], [6.081, 0.134, 15.185], [2.267, 3.844, 15.318], [3.122, 6.988, 15.914], [7.08, 2.967, 15.953], [5.127, 4.973, 15.964], [1.147, 0.974, 15.923], [4.146, 1.923, 17.104], [0.129, 5.994, 16.774], [5.119, 6.978, 17.781], [1.066, 2.958, 17.805], [3.127, 5.044, 17.824], [7.145, 0.964, 17.785], [6.144, 4.046, 18.692], [2.056, 7.938, 18.708], [7.106, 6.986, 19.62], [3.146, 2.951, 19.547], [1.077, 5.0, 19.564], [5.149, 0.954, 19.661], [0.003, 1.905, 20.523], [4.195, 6.09, 20.546], [1.141, 7.034, 21.381], [5.14, 2.992, 21.419], [7.042, 4.955, 21.379], [3.101, 0.951, 21.408], [2.158, 3.924, 21.957], [6.099, 8.016, 22.588], [3.17, 7.018, 23.268], [7.097, 2.94, 23.277], [5.066, 5.002, 23.292], [1.073, 1.008, 23.258]]}, "structure_relaxed_in_r2scan": {"lattice_angstrom": [[8.004, 0.0, 0.0], [0.0, 8.004, 0.0], [-1.003, 3.911, 39.529]], "species": ["La", "La", "Rh", "Rh", "Rh", "Rh", "La", "La", "P", "P", "Rh", "P", "P", "Rh", "P", "La", "In", "In", "In", "In", "P", "P", "P", "P", "Ga", "Ga", "Ga", "Ga", "P", "P", "P", "P", "In", "In", "In", "In", "P", "P", "P", "P", "Ga", "Ga", "Ga", "Ga", "P", "P", "P", "P", "In", "In", "In", "In", "P", "P", "P", "P", "Ga", "Ga", "Ga", "Ga", "P", "P", "P", "P", "In", "In", "In", "In", "P", "P", "P", "P", "Ga", "Ga", "Ga", "Ga", "La", "Rh", "P", "P", "Rh", "Rh", "P", "P", "La", "La", "Rh", "Rh", "Rh", "Rh", "La", "La", "Rh", "Rh", "Rh", "Rh", "La", "La", "Rh", "Rh", "Rh", "Rh", "La", "La", "Rh", "Rh", "Rh", "Rh", "La", "La", "Rh", "Rh", "Rh", "Rh", "La", "La", "Rh", "Rh", "Rh", "Rh"], "cartesian_positions_angstrom": [[1.273, 1.794, -15.71], [4.878, 6.304, -15.52], [4.022, 1.063, -14.61], [2.04, 7.003, -14.463], [0.083, 5.088, -14.275], [6.022, 2.966, -14.05], [3.066, 3.97, -13.322], [7.02, 8.045, -13.127], [0.244, 2.896, -13.357], [5.97, 5.177, -13.144], [1.743, 1.258, -12.525], [3.917, 0.604, -12.435], [1.872, 6.908, -12.243], [4.275, 6.41, -12.063], [5.197, 2.329, -11.938], [7.432, 4.058, -10.989], [2.147, 2.287, -10.09], [2.432, 5.364, -10.034], [5.788, 6.634, -9.8], [5.981, 1.351, -9.586], [0.087, 5.989, -8.568], [0.104, 2.087, -8.403], [3.925, 1.994, -8.274], [3.986, 5.991, -8.153], [0.024, -0.017, -7.154], [0.014, 4.079, -7.086], [3.909, 8.02, -6.937], [4.037, 3.974, -6.946], [6.015, 0.0, -5.757], [6.055, 4.0, -5.702], [1.919, 8.005, -5.683], [1.992, 4.006, -5.705], [6.003, 6.003, -4.164], [6.003, 2.001, -4.164], [2.001, 6.003, -4.164], [2.001, 2.001, -4.164], [8.004, 6.003, -2.616], [0.0, 2.001, -2.616], [4.002, 6.003, -2.616], [4.002, 2.001, -2.616], [0.0, 0.0, -1.308], [0.0, 4.002, -1.308], [4.002, 8.004, -1.308], [4.002, 4.002, -1.308], [6.003, 0.0, 0.0], [6.003, 4.002, 0.0], [2.001, 8.004, 0.0], [2.001, 4.002, 0.0], [6.003, 6.003, 1.549], [6.003, 2.001, 1.549], [2.001, 6.003, 1.549], [2.001, 2.001, 1.549], [8.004, 6.003, 3.098], [0.0, 2.001, 3.098], [4.002, 6.003, 3.098], [4.002, 2.001, 3.098], [0.0, 0.0, 4.406], [0.0, 4.002, 4.406], [4.002, 8.004, 4.406], [4.002, 4.002, 4.406], [6.03, 0.047, 5.734], [6.028, 4.028, 5.701], [1.988, 7.896, 5.716], [1.968, 3.994, 5.75], [2.088, 1.909, 7.19], [5.941, 6.027, 7.244], [6.289, 2.068, 7.28], [1.741, 5.943, 7.388], [4.158, 2.246, 8.577], [3.918, 6.203, 8.828], [0.24, 1.712, 8.943], [7.624, 5.841, 9.172], [4.46, 0.36, 9.912], [3.976, 4.11, 10.056], [6.901, 0.013, 10.207], [0.914, 3.487, 10.356], [1.722, 6.843, 10.807], [7.121, 4.849, 11.328], [5.535, 3.265, 11.923], [3.103, 1.192, 11.969], [2.755, 3.485, 12.056], [5.457, 0.883, 12.148], [7.123, 7.042, 12.615], [1.035, 4.984, 12.868], [0.167, 1.967, 13.206], [4.248, 5.955, 13.279], [1.088, 7.024, 14.077], [5.111, 3.05, 14.098], [3.111, 1.004, 14.179], [7.04, 4.968, 14.117], [6.027, 0.11, 15.232], [2.222, 3.884, 15.338], [3.119, 6.995, 15.938], [7.078, 2.97, 15.962], [5.055, 4.999, 15.973], [1.086, 1.0, 15.948], [4.14, 1.966, 17.111], [0.091, 6.007, 16.79], [5.11, 6.987, 17.816], [1.05, 2.957, 17.841], [3.107, 5.074, 17.849], [7.117, 0.996, 17.826], [6.143, 4.046, 18.716], [2.033, 7.965, 18.703], [7.095, 7.014, 19.656], [3.124, 2.981, 19.568], [1.065, 5.007, 19.591], [5.136, 0.981, 19.678], [0.0, 1.91, 20.568], [4.179, 6.101, 20.541], [1.161, 7.026, 21.402], [5.108, 3.021, 21.431], [7.04, 4.949, 21.385], [3.062, 0.993, 21.408], [2.15, 3.943, 21.993], [6.076, 8.005, 22.572], [3.166, 7.098, 23.296], [7.028, 2.976, 23.335], [5.135, 4.994, 23.328], [1.079, 0.933, 23.316]]}}, {"contact_face": "(311)", "contact_strains_percent": [4.6, -5.4], "area_angstrom2": 48.0, "formula": "Ga12In12La12P28Rh19", "electron_barrier_eV": 0.75, "hole_barrier_eV": 0.99, "interface_energy_J_per_m2": -0.59, "rough_electron_barriers_at_the_semiconductors_upper_and_lower_faces_from_the_field_in_its_middle_eV": [0.82, 0.67], "k_mesh": [6, 4, 1], "largest_force_eV_per_angstrom": 0.1, "relaxation_settled": true, "thickest_mixed_layer_angstrom": 2.9, "contact_atoms": 31, "contact_atoms_over_3.6_angstrom_from_the_semiconductors": 11, "structure_from_the_learned_potential": {"lattice_angstrom": [[4.002, 4.002, 0.0], [-8.004, 4.002, 0.0], [-3.9, -0.084, 36.851]], "species": ["La", "Rh", "La", "P", "P", "Rh", "Rh", "Rh", "La", "La", "P", "In", "In", "In", "P", "P", "P", "Ga", "Ga", "Ga", "P", "P", "P", "In", "In", "In", "P", "P", "P", "Ga", "Ga", "Ga", "P", "P", "P", "In", "In", "In", "P", "P", "P", "Ga", "Ga", "Ga", "P", "P", "P", "In", "In", "In", "P", "P", "P", "Ga", "Ga", "La", "Ga", "P", "P", "P", "La", "Rh", "Rh", "Rh", "P", "La", "Rh", "Rh", "Rh", "Rh", "La", "Rh", "La", "La", "Rh", "Rh", "Rh", "La", "Rh", "La", "Rh", "Rh", "Rh"], "cartesian_positions_angstrom": [[0.153, 3.462, -15.673], [-3.231, 6.531, -14.388], [-2.38, 2.114, -13.793], [2.616, 3.142, -13.75], [-5.228, 3.2, -13.708], [-6.781, 5.202, -13.707], [-1.187, 4.865, -13.459], [1.164, 3.669, -11.957], [-3.938, 5.052, -11.992], [0.178, 0.68, -11.472], [-1.124, 3.949, -11.368], [-2.407, 1.859, -10.117], [-1.765, 6.456, -9.941], [1.987, 2.586, -9.628], [-3.894, 6.006, -8.396], [-0.158, 1.916, -8.44], [-4.01, 2.025, -8.21], [-3.983, 4.044, -6.987], [0.03, 0.005, -7.037], [-0.036, 3.932, -7.045], [-5.996, 4.019, -5.715], [1.998, 3.98, -5.75], [-1.992, 4.007, -5.702], [-2.001, 6.003, -4.164], [2.001, 2.001, -4.164], [-2.001, 2.001, -4.164], [-4.002, 2.001, -2.616], [-4.002, 6.003, -2.616], [0.0, 2.001, -2.616], [-4.002, 4.002, -1.308], [0.0, 0.0, -1.308], [0.0, 4.002, -1.308], [-6.003, 4.002, 0.0], [2.001, 4.002, 0.0], [-2.001, 4.002, 0.0], [-2.001, 6.003, 1.549], [2.001, 2.001, 1.549], [-2.001, 2.001, 1.549], [-4.002, 2.001, 3.098], [-4.002, 6.003, 3.098], [0.0, 2.001, 3.098], [-4.002, 4.002, 4.406], [0.0, 0.0, 4.406], [0.0, 4.002, 4.406], [-5.98, 3.894, 5.741], [1.996, 4.062, 5.679], [-2.018, 4.043, 5.726], [-5.964, 6.004, 7.085], [-2.189, 2.057, 7.262], [-1.967, 5.924, 7.455], [-0.013, 1.99, 8.49], [-4.14, 5.947, 8.999], [-3.97, 2.0, 9.123], [-7.427, 4.139, 9.722], [-4.953, 3.938, 10.209], [1.185, 3.494, 10.619], [-2.54, 2.417, 11.815], [-1.228, 4.482, 11.795], [-0.394, 0.931, 11.76], [-5.122, 3.972, 12.777], [-3.418, 6.234, 12.31], [-0.277, 5.905, 13.594], [1.218, 1.587, 13.35], [-2.243, 3.775, 13.95], [-0.001, 3.539, 13.452], [2.588, 4.736, 14.572], [-4.673, 4.566, 14.932], [-5.118, 6.689, 16.449], [-3.182, 2.777, 16.289], [-7.053, 4.814, 16.376], [-2.311, 6.133, 16.071], [2.483, 5.108, 17.572], [-0.151, 3.603, 16.362], [-4.639, 4.364, 18.16], [-1.889, 3.516, 18.663], [-3.778, 7.514, 18.632], [0.098, 5.465, 18.664], [1.106, 2.542, 19.148], [-2.223, 5.874, 19.804], [2.616, 5.05, 20.668], [-6.527, 4.27, 20.978], [-0.684, 4.198, 21.096], [-4.574, 6.289, 21.047]]}, "structure_relaxed_in_r2scan": {"lattice_angstrom": [[4.002, 4.002, 0.0], [-8.004, 4.002, 0.0], [-3.854, -0.093, 36.864]], "species": ["La", "Rh", "La", "P", "P", "Rh", "Rh", "Rh", "La", "La", "P", "In", "In", "In", "P", "P", "P", "Ga", "Ga", "Ga", "P", "P", "P", "In", "In", "In", "P", "P", "P", "Ga", "Ga", "Ga", "P", "P", "P", "In", "In", "In", "P", "P", "P", "Ga", "Ga", "Ga", "P", "P", "P", "In", "In", "In", "P", "P", "P", "Ga", "Ga", "La", "Ga", "P", "P", "P", "La", "Rh", "Rh", "Rh", "P", "La", "Rh", "Rh", "Rh", "Rh", "La", "Rh", "La", "La", "Rh", "Rh", "Rh", "La", "Rh", "La", "Rh", "Rh", "Rh"], "cartesian_positions_angstrom": [[0.119, 3.482, -15.648], [-3.234, 6.532, -14.335], [-2.344, 2.132, -13.802], [2.615, 3.143, -13.747], [-5.205, 3.25, -13.782], [-6.779, 5.201, -13.724], [-1.159, 4.939, -13.436], [1.117, 3.642, -11.993], [-3.959, 5.016, -11.957], [0.216, 0.639, -11.488], [-1.137, 3.938, -11.386], [-2.372, 1.795, -10.117], [-1.754, 6.39, -9.956], [1.987, 2.615, -9.652], [-3.898, 6.002, -8.396], [-0.147, 1.938, -8.423], [-3.994, 2.024, -8.219], [-3.985, 4.049, -6.998], [0.028, 0.001, -7.039], [-0.04, 3.936, -7.044], [-5.995, 4.013, -5.713], [1.996, 3.982, -5.745], [-1.998, 4.009, -5.697], [-2.001, 6.003, -4.164], [2.001, 2.001, -4.164], [-2.001, 2.001, -4.164], [-4.002, 2.001, -2.616], [-4.002, 6.003, -2.616], [0.0, 2.001, -2.616], [-4.002, 4.002, -1.308], [0.0, 0.0, -1.308], [0.0, 4.002, -1.308], [-6.003, 4.002, 0.0], [2.001, 4.002, 0.0], [-2.001, 4.002, 0.0], [-2.001, 6.003, 1.549], [2.001, 2.001, 1.549], [-2.001, 2.001, 1.549], [-4.002, 2.001, 3.098], [-4.002, 6.003, 3.098], [0.0, 2.001, 3.098], [-4.002, 4.002, 4.406], [0.0, 0.0, 4.406], [0.0, 4.002, 4.406], [-5.978, 3.889, 5.742], [1.994, 4.071, 5.674], [-2.019, 4.038, 5.72], [-5.951, 6.01, 7.08], [-2.211, 2.059, 7.268], [-1.973, 5.907, 7.459], [-0.015, 2.02, 8.448], [-4.14, 5.967, 8.985], [-3.986, 1.994, 9.128], [-7.451, 4.171, 9.682], [-4.962, 3.945, 10.183], [1.097, 3.485, 10.625], [-2.524, 2.409, 11.827], [-1.276, 4.465, 11.83], [-0.429, 0.939, 11.739], [-5.135, 3.995, 12.762], [-3.421, 6.274, 12.249], [-0.312, 5.908, 13.548], [1.205, 1.597, 13.347], [-2.244, 3.788, 13.972], [0.019, 3.555, 13.518], [2.592, 4.777, 14.546], [-4.668, 4.576, 14.896], [-5.073, 6.699, 16.457], [-3.182, 2.756, 16.306], [-7.041, 4.783, 16.374], [-2.275, 6.105, 16.107], [2.495, 5.113, 17.537], [-0.102, 3.59, 16.395], [-4.645, 4.365, 18.216], [-1.871, 3.51, 18.697], [-3.799, 7.497, 18.69], [0.128, 5.458, 18.737], [1.149, 2.52, 19.135], [-2.208, 5.846, 19.888], [2.593, 5.111, 20.6], [-6.557, 4.256, 21.009], [-0.671, 4.158, 21.108], [-4.554, 6.308, 21.034]]}}, {"contact_face": "(111)", "contact_strains_percent": [4.6, 0.7], "area_angstrom2": 80.1, "formula": "Ga20In20La18P47Rh32", "electron_barrier_eV": 0.74, "hole_barrier_eV": 1.0, "interface_energy_J_per_m2": -0.48, "rough_electron_barriers_at_the_semiconductors_upper_and_lower_faces_from_the_field_in_its_middle_eV": [0.68, 0.79], "k_mesh": [6, 2, 1], "largest_force_eV_per_angstrom": 0.07, "relaxation_settled": true, "thickest_mixed_layer_angstrom": 3.2, "contact_atoms": 50, "contact_atoms_over_3.6_angstrom_from_the_semiconductors": 23, "structure_from_the_learned_potential": {"lattice_angstrom": [[4.002, 4.002, 0.0], [-12.006, 8.004, 0.0], [-2.042, 5.179, 36.645]], "species": ["La", "La", "La", "Rh", "Rh", "Rh", "La", "La", "La", "P", "P", "P", "P", "P", "Rh", "Rh", "Rh", "Rh", "Rh", "P", "Rh", "In", "In", "In", "In", "In", "La", "P", "P", "P", "P", "P", "Ga", "Ga", "Ga", "Ga", "Ga", "P", "P", "P", "P", "P", "In", "In", "In", "In", "In", "P", "P", "P", "P", "P", "Ga", "Ga", "Ga", "Ga", "Ga", "P", "P", "P", "P", "P", "In", "In", "In", "In", "In", "P", "P", "P", "P", "P", "Ga", "Ga", "Ga", "Ga", "Ga", "P", "P", "P", "P", "P", "In", "In", "In", "In", "In", "P", "P", "P", "P", "P", "Ga", "Ga", "Ga", "Ga", "Ga", "P", "P", "P", "P", "P", "La", "La", "La", "La", "La", "Rh", "Rh", "P", "Rh", "Rh", "Rh", "Rh", "Rh", "Rh", "Rh", "Rh", "Rh", "La", "La", "La", "Rh", "Rh", "Rh", "La", "La", "La", "Rh", "Rh", "Rh", "Rh", "Rh", "Rh", "Rh", "Rh", "Rh"], "cartesian_positions_angstrom": [[-7.522, 10.191, -16.45], [-0.863, 3.182, -15.165], [-5.856, 4.584, -15.358], [-4.919, 7.553, -14.597], [-9.84, 9.284, -14.298], [0.024, 6.219, -14.403], [-8.354, 6.881, -14.077], [-2.933, 5.68, -13.973], [2.386, 4.168, -13.628], [-0.381, 4.611, -12.555], [-3.763, 8.366, -12.75], [-7.663, 9.882, -13.167], [-4.507, 3.526, -12.508], [-10.896, 8.242, -12.549], [-5.773, 5.484, -12.326], [-2.235, 3.252, -12.298], [-6.055, 8.53, -12.247], [0.387, 2.355, -12.259], [-0.191, 6.029, -10.731], [-4.359, 6.968, -11.227], [-8.958, 8.721, -11.611], [-7.217, 6.999, -10.527], [-1.539, 1.51, -10.295], [-6.176, 10.372, -10.226], [-2.429, 4.682, -10.089], [1.913, 2.611, -9.966], [-6.07, 3.961, -9.556], [0.012, 6.011, -8.356], [-8.031, 10.117, -8.446], [-4.068, 5.848, -8.345], [-8.16, 5.982, -8.39], [-0.001, 2.044, -8.328], [-8.031, 8.06, -7.142], [-3.917, 3.953, -6.944], [-4.075, 7.927, -7.001], [0.037, 0.04, -7.033], [-0.0, 4.024, -7.046], [-9.969, 8.007, -5.73], [-2.019, 7.991, -5.734], [-6.059, 7.999, -5.753], [2.014, 4.005, -5.728], [-1.955, 4.001, -5.673], [-6.003, 10.005, -4.164], [-2.001, 6.003, -4.164], [-6.003, 6.003, -4.164], [2.001, 2.001, -4.164], [-2.001, 2.001, -4.164], [-8.004, 6.003, -2.616], [0.0, 6.003, -2.616], [-4.002, 6.003, -2.616], [-8.004, 10.005, -2.616], [0.0, 2.001, -2.616], [-8.004, 8.004, -1.308], [-4.002, 4.002, -1.308], [-4.002, 8.004, -1.308], [0.0, 0.0, -1.308], [0.0, 4.002, -1.308], [-10.005, 8.004, 0.0], [-2.001, 8.004, 0.0], [-6.003, 8.004, 0.0], [2.001, 4.002, 0.0], [-2.001, 4.002, 0.0], [-6.003, 10.005, 1.549], [-2.001, 6.003, 1.549], [-6.003, 6.003, 1.549], [2.001, 2.001, 1.549], [-2.001, 2.001, 1.549], [-8.004, 6.003, 3.098], [0.0, 6.003, 3.098], [-4.002, 6.003, 3.098], [-8.004, 10.005, 3.098], [0.0, 2.001, 3.098], [-8.004, 8.004, 4.406], [-4.002, 4.002, 4.406], [-4.002, 8.004, 4.406], [0.0, 0.0, 4.406], [0.0, 4.002, 4.406], [-10.006, 8.004, 5.714], [-1.999, 7.984, 5.709], [-6.005, 7.986, 5.731], [1.999, 4.001, 5.718], [-2.004, 4.008, 5.717], [-6.002, 10.004, 7.244], [-5.976, 5.968, 7.258], [-1.977, 6.002, 7.275], [-2.023, 2.009, 7.256], [1.952, 1.998, 7.26], [-3.985, 5.908, 8.83], [-7.997, 5.938, 8.814], [0.012, 5.989, 8.839], [-8.017, 10.035, 8.781], [-0.037, 2.087, 8.824], [-3.901, 7.883, 10.098], [-8.068, 8.0, 10.0], [-3.858, 3.927, 10.207], [3.849, 4.083, 10.051], [-0.029, 4.073, 10.231], [-5.915, 3.892, 11.469], [-6.03, 7.942, 11.511], [-10.073, 8.051, 11.309], [1.982, 4.061, 11.594], [-1.964, 3.983, 11.718], [-7.923, 5.85, 12.754], [-7.969, 10.087, 12.717], [-3.854, 5.844, 13.242], [0.077, 2.058, 12.979], [0.259, 5.852, 13.676], [-1.912, 7.863, 13.724], [-9.722, 8.061, 13.551], [-6.056, 7.888, 13.876], [-7.834, 7.658, 15.369], [-5.751, 9.68, 15.24], [0.409, 3.31, 15.406], [-1.616, 1.225, 15.36], [-1.988, 3.769, 16.174], [-2.437, 6.364, 15.821], [-4.488, 4.348, 15.843], [-9.124, 10.244, 15.404], [-7.152, 5.03, 15.78], [-5.305, 7.158, 16.908], [-0.02, 5.819, 17.421], [-10.921, 7.974, 15.904], [-3.24, 5.158, 18.074], [2.08, 3.679, 17.623], [-8.715, 6.403, 17.636], [-2.476, 8.328, 18.347], [-0.002, 1.891, 18.018], [-7.998, 9.4, 17.972], [-1.962, 5.98, 20.328], [3.449, 4.216, 19.958], [-7.294, 7.049, 19.873], [-4.17, 3.897, 20.171], [1.533, 2.395, 20.057], [-5.375, 9.047, 19.848], [-4.677, 6.465, 20.016], [0.792, 5.059, 19.964], [-9.932, 7.709, 19.655]]}, "structure_relaxed_in_r2scan": {"lattice_angstrom": [[4.002, 4.002, 0.0], [-12.006, 8.004, 0.0], [-1.808, 4.842, 36.627]], "species": ["La", "La", "La", "Rh", "Rh", "Rh", "La", "La", "La", "P", "P", "P", "P", "P", "Rh", "Rh", "Rh", "Rh", "Rh", "P", "Rh", "In", "In", "In", "In", "In", "La", "P", "P", "P", "P", "P", "Ga", "Ga", "Ga", "Ga", "Ga", "P", "P", "P", "P", "P", "In", "In", "In", "In", "In", "P", "P", "P", "P", "P", "Ga", "Ga", "Ga", "Ga", "Ga", "P", "P", "P", "P", "P", "In", "In", "In", "In", "In", "P", "P", "P", "P", "P", "Ga", "Ga", "Ga", "Ga", "Ga", "P", "P", "P", "P", "P", "In", "In", "In", "In", "In", "P", "P", "P", "P", "P", "Ga", "Ga", "Ga", "Ga", "Ga", "P", "P", "P", "P", "P", "La", "La", "La", "La", "La", "Rh", "Rh", "P", "Rh", "Rh", "Rh", "Rh", "Rh", "Rh", "Rh", "Rh", "Rh", "La", "La", "La", "Rh", "Rh", "Rh", "La", "La", "La", "Rh", "Rh", "Rh", "Rh", "Rh", "Rh", "Rh", "Rh", "Rh"], "cartesian_positions_angstrom": [[-7.186, 10.077, -15.565], [-0.762, 3.136, -15.21], [-5.89, 4.736, -15.49], [-5.007, 7.918, -14.777], [-10.278, 9.03, -14.548], [0.097, 6.216, -14.459], [-8.143, 7.118, -14.15], [-2.85, 5.785, -13.96], [2.401, 4.113, -13.7], [-0.334, 4.541, -12.659], [-3.848, 8.433, -12.89], [-7.636, 10.111, -12.698], [-4.42, 3.446, -12.531], [-10.801, 8.183, -12.506], [-5.777, 5.33, -12.403], [-2.171, 3.213, -12.321], [-6.027, 8.576, -12.171], [0.426, 2.28, -12.301], [-0.095, 5.849, -10.784], [-4.354, 6.896, -11.418], [-8.971, 8.746, -11.412], [-7.19, 6.916, -10.591], [-1.414, 1.452, -10.36], [-6.091, 10.388, -10.064], [-2.392, 4.547, -10.023], [1.858, 2.62, -9.911], [-6.12, 3.858, -9.662], [-0.124, 6.043, -8.369], [-8.049, 10.111, -8.421], [-4.139, 5.837, -8.42], [-8.057, 5.968, -8.365], [-0.04, 2.077, -8.278], [-8.016, 8.047, -7.115], [-3.948, 3.97, -6.969], [-4.043, 7.882, -6.997], [0.014, 0.052, -7.017], [-0.023, 4.081, -7.027], [-9.978, 8.01, -5.729], [-2.012, 7.987, -5.724], [-6.033, 8.0, -5.747], [1.992, 4.016, -5.716], [-1.982, 4.005, -5.669], [-6.003, 10.005, -4.164], [-2.001, 6.003, -4.164], [-6.003, 6.003, -4.164], [2.001, 2.001, -4.164], [-2.001, 2.001, -4.164], [-8.004, 6.003, -2.616], [0.0, 6.003, -2.616], [-4.002, 6.003, -2.616], [-8.004, 10.005, -2.616], [0.0, 2.001, -2.616], [-8.004, 8.004, -1.308], [-4.002, 4.002, -1.308], [-4.002, 8.004, -1.308], [0.0, 0.0, -1.308], [0.0, 4.002, -1.308], [-10.005, 8.004, 0.0], [-2.001, 8.004, 0.0], [-6.003, 8.004, 0.0], [2.001, 4.002, 0.0], [-2.001, 4.002, 0.0], [-6.003, 10.005, 1.549], [-2.001, 6.003, 1.549], [-6.003, 6.003, 1.549], [2.001, 2.001, 1.549], [-2.001, 2.001, 1.549], [-8.004, 6.003, 3.098], [0.0, 6.003, 3.098], [-4.002, 6.003, 3.098], [-8.004, 10.005, 3.098], [0.0, 2.001, 3.098], [-8.004, 8.004, 4.406], [-4.002, 4.002, 4.406], [-4.002, 8.004, 4.406], [0.0, 0.0, 4.406], [0.0, 4.002, 4.406], [-10.01, 8.015, 5.717], [-2.003, 8.012, 5.713], [-6.006, 8.006, 5.726], [2.0, 4.004, 5.715], [-2.006, 4.013, 5.719], [-6.021, 10.02, 7.266], [-6.013, 6.001, 7.28], [-1.993, 6.023, 7.274], [-2.02, 2.006, 7.266], [1.954, 2.009, 7.279], [-4.004, 5.98, 8.822], [-8.028, 6.016, 8.839], [-0.002, 6.015, 8.835], [-8.031, 10.044, 8.812], [-0.044, 2.069, 8.84], [-3.922, 7.962, 10.09], [-8.097, 8.059, 10.111], [-3.893, 3.983, 10.175], [3.87, 4.065, 10.1], [-0.059, 4.066, 10.207], [-5.945, 4.04, 11.399], [-6.061, 7.971, 11.657], [-10.101, 7.966, 11.44], [1.942, 4.042, 11.576], [-2.005, 3.99, 11.692], [-8.023, 5.942, 12.771], [-8.066, 10.148, 12.959], [-3.936, 5.863, 13.281], [0.011, 2.03, 13.019], [0.209, 5.858, 13.536], [-1.987, 7.835, 13.621], [-9.88, 8.105, 13.694], [-6.092, 8.03, 13.991], [-7.866, 7.654, 15.438], [-5.903, 9.832, 15.403], [0.488, 3.369, 15.347], [-1.5, 1.176, 15.304], [-2.111, 3.811, 15.625], [-2.51, 6.423, 15.776], [-4.661, 4.485, 15.795], [-9.001, 10.346, 15.452], [-7.328, 5.012, 15.659], [-5.294, 7.126, 16.918], [-0.08, 5.898, 17.169], [-10.863, 8.459, 16.597], [-3.073, 4.93, 17.874], [2.082, 3.698, 17.559], [-8.59, 6.371, 17.707], [-2.363, 8.214, 18.3], [-0.913, 2.686, 17.951], [-7.694, 9.399, 17.946], [-1.673, 5.511, 19.979], [3.661, 4.105, 19.698], [-7.057, 6.736, 19.864], [-3.742, 3.484, 19.952], [1.695, 2.117, 19.637], [-5.138, 8.778, 19.95], [-4.381, 6.121, 19.93], [1.004, 4.821, 19.791], [-9.713, 7.482, 19.771]]}}], "notes_on_the_results": {"notes": ["in cells 1, 2 and 3 the two interfaces together are rich in the semiconductor's anions, as the search could choose among a face's endings and add atoms; a real contact with fewer to draw on could have another barrier", "in all of its cells the two crystals have mixed, so the interface isn't abrupt: the barrier there is that of the mixed layer found, and not of the contact's own crystal and face, and the interface energy includes the heat of that reaction, as far as this thin cell and short search let it go", "the search could add or remove atoms at the chemical potentials given, as if from a reservoir, and the interface energy includes what that gained; had the two crystals been their only source, with pure elements left over or the alloy's proportions shifted, the same cells would give 0.03 J/m², or less if those elements reacted in turn", "along (001) this ordered alloy is a stack of pure planes, and the search tried only three of each face's four endings, so which parent compound's layer meets the contact, and a surplus of up to a plane, may come from that limit or from only a slight preference"]}, "run_times": ["structure search with the learned potential PET-MAD, 3 runs (83 to 137 atoms): 467 to 527 s each on 16 vCPUs (AMD EPYC, Intel Xeon).", "r²SCAN relaxation in our DFT code, 3 runs (83 to 137 atoms): 99 to 338 s each on 16 vCPUs (AMD EPYC).", "r²SCAN single point in our DFT code (120 atoms): 749 s on 16 vCPUs (AMD EPYC).", "r²SCAN single point in our DFT code, 2 runs (83 to 137 atoms): 114 to 159 s each on 16 vCPUs (AMD EPYC)."]}